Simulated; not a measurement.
{"formula": "Cs4CuAuP2", "space_group": "C2/m", "property": "band gap", "method": {"name": "HSE06, without phonons or spin–orbit coupling, but for the values that name the coupling", "program": "dft", "known_error": "In our tests on 80 compounds of Cu or Ag, HSE06 missed the measured gap by 0.35 eV on average, and was usually too narrow."}, "notes": ["The change that spin–orbit coupling makes to the gap is from HSE06 made self-consistent with it.", "Coordinates of k are in the reciprocal axes of the conventional cell."], "values": {"band_gap_eV": 1.41, "gap_type": "indirect", "valence_top_at": "Γ", "conduction_bottom_at": "zone-boundary point k = (0.5, 0.5, 0)", "least_direct_gap_eV": 1.54, "least_direct_gap_at": "Γ", "band_gap_with_spin_orbit_eV": 1.39, "least_direct_gap_with_spin_orbit_eV": 1.5}, "structure": {"cell": {"a": 7.604, "b": 10.903, "c": 6.303, "beta": 90.74}, "sites": [["Cs", "8j", 0.1495, 0.3301, 0.2511], ["Cu", "2a", 0, 0, 0], ["Au", "2c", 0, 0, 0.5], ["P", "4i", 0.2224, 0, 0.2328]], "relaxed_in": "r²SCAN+rVV10", "starting_structure": "a calculated one from the Open Quantum Materials Database"}, "ground_state": {"method": "r²SCAN+rVV10", "program": "dft", "energy_above_hull_meV_per_atom": 0, "band_gap_eV": 0.91, "band_gap_with_spin_orbit_eV": 0.88, "magnetic_order": "none"}, "run_times": {"this_property": ["HSE06 single point with band energies, 2 runs (8 atoms): 12 s (3×3×3 k-mesh, bands at 1 k-point) and 26 s (64 k-points, bands at 2 k-points) on 16 vCPUs (Intel Xeon).", "HSE06+SOC single point with band energies (8 atoms, 3×3×3 k-mesh, bands at 1 k-point): 81 s on 16 vCPUs (Intel Xeon).", "Together these used 32 vCPU-minutes."]}}